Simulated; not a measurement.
{"formula": "La5Tc2O12", "space_group": "C2/m", "property": "magnetic ground state among collinear orders", "method": {"name": "r²SCAN", "program": "dft", "known_error": "On insulators without a U in our tests, it told rightly whether a magnet has a net moment or is an antiferromagnet in 124 of 135, missed measured ordered moments by 0.4 μB on average, and gave an order to 9 of 22 that really have none. Its competing phases and elements may have used any of our builds. Put on one zero, their energies agreed within 0.13 meV per atom in nine of ten, but about one magnetic run in fifty ended in another state."}, "notes": ["The moments are spins alone, and a site's is that within a sphere whose radius is about 0.4 of its atom's shortest bond. That holds only a third to three quarters of a 4d or 5d ion's spin.", "A label such as O4 counts that element's sites, in the structure's order."], "caution": "Some of these results are doubtful; see the notes after them.", "values": {"magnetic_order": "antiferromagnetic", "kind_of_order_is_decided_in_this_method": true, "net_moment_μB_per_formula_unit": 0.0, "site_moments_μB": {"Tc": [1.01, -1.01], "O4": [0.09, -0.09]}, "list_of_orders": [{"order": "the ground state's order (spins opposed in all of the Tc–Tc pairs at 2.59 Å, none at 3.28 Å, half at 6.51 Å and none at 7.92 Å)", "energy_meV_per_magnetic_atom": -72}, {"order": "spins opposed in all of the Tc–Tc pairs at 2.59 Å, none at 3.28 Å, half at 6.51 Å and all at 7.92 Å", "energy_meV_per_magnetic_atom": -71}, {"order": "spins opposed in all of the Tc–Tc pairs at 2.59 Å, all at 3.28 Å, all at 6.51 Å and none at 7.92 Å", "energy_meV_per_magnetic_atom": -12.8}, {"order": "spins opposed in all of the Tc–Tc pairs at 2.59 Å, all at 3.28 Å, all at 6.51 Å and all at 7.92 Å", "energy_meV_per_magnetic_atom": -12.8}, {"order": "parallel spins (0.8 μB on Tc)", "energy_meV_per_magnetic_atom": 0}]}, "structure": {"cell": {"a": 13.032, "b": 5.869, "c": 7.917, "beta": 107.72}, "sites": [["La", "2a", 0, 0, 0], ["La", "4i", 0.3097, 0, 0.1458], ["La", "4i", 0.3127, 0, 0.6674], ["Tc", "4h", 0, 0.2219, 0.5], ["O", "4i", 0.001, 0, 0.6897], ["O", "4i", 0.4995, 0, 0.3377], ["O", "8j", 0.156, 0.2504, 0.0787], ["O", "8j", 0.1565, 0.2479, 0.5767]], "relaxed_in": "r²SCAN", "starting_structure": "a calculated one from the Open Quantum Materials Database"}, "ground_state": {"method": "r²SCAN", "program": "dft", "energy_above_hull_meV_per_atom": 0}, "notes_on_the_results": {"notes": ["By their coarse meshes of k-points, the list's energies can be several meV off.", "Spins are opposed in all of the Tc–Tc pairs at 2.60 Å and in none at 3.26 Å. The spins form (110) layers 2.4 to 3.0 Å apart, two up and two down.", "This is the lowest state found from 15 collinear starts. The list's distances and energies, per Tc, are from rougher runs with fewer k-points, on the structure relaxed from parallel spins. With the two compared states relaxed and with the full k-points, this state lies 76 meV per Tc below parallel spins. The list leaves out further states, from −11.3 up.", "Without a U, the gap in r²SCAN of a compound with moments on an open d shell can be several times too narrow."]}}